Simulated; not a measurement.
{"formula": "Ba2B12H12", "space_group": "Fm-3", "property": "optical response and colour of a metal", "method": {"name": "r²SCAN", "program": "dft", "known_error": "In our tests on 21 metals, its reflectance near 633 nm missed the measured one by 4 percentage points in the median, but by 19 to 28 in copper, TiN and AuAl₂, and in an earlier test by 38 in VN."}, "notes": ["The spectrum is that of independent particles, without local fields or spin–orbit coupling. The free electrons' damping isn't calculated, but taken as 0.1 eV. The transitions between bands are smeared by 0.1 eV, and their lifetimes, which would smooth peaks and dips, are left out.", "A reflectance is a flat surface's at normal incidence, and the colour is that of its mirror reflection in daylight. They and ε are means over polarisations. The film is free-standing and has that mean ε, and the sunlight is AM1.5G. The sphere is far smaller than the wavelength, and a value for a range is a mean over photon energy. The dip is the lowest clear local minimum from 390 to 750 nm, and its place is only rough.", "These are the figures of the magnetic order that is given, and can change much with that order. The plasma energy and colour can be far off if the moments are false.", "The lowest plasmon is taken as the first energy at which ε₁ rises through zero with an ε₂ under 2, or under 5 if that zero is sharp. The strongest peak of energy loss can lie far higher."], "caution": "The crystal's structure or ground state is in some doubt; see the notes after the results.", "structure": {"cell": {"a": 10.458}, "sites": [["Ba", "8c", 0.25, 0.25, 0.25], ["B", "48h", 0, 0.0851, 0.1377], ["H", "48h", 0, 0.1398, 0.2393]], "relaxed_in": "r²SCAN", "starting_structure": "a guess, made by putting other elements into another crystal's structure, and relaxing or resizing it with learned potentials"}, "values": {"unscreened_plasma_energy_of_free_electrons_eV": 1.38, "lowest_plasmon_eV": 1.8, "interband_onset_eV": null, "width_of_clear_window_above_plasmon_eV": 0.12, "reflectance_percent": {"450 nm": 5, "550 nm": 8, "633 nm": 5, "650 nm": 4}, "permittivity_at_633_nm": {"ε1": 1.5, "ε2": 1.2}, "dip_in_reflectance": {"wavelength_nm": 430, "reflectance_percent": 3}, "interband_ε2": {"0.5 eV": 15, "0.75 eV": 8.4, "1 eV": 7.4, "1.25 eV": 10, "1.5 eV": 3.8, "2 eV": 1.4, "3 eV": 0.45, "5 eV": 0.3}, "colour_CIELAB": {"L*": 33, "a*": -3, "b*": 11, "C*": 11}, "sunlight_absorbed_by_an_opaque_piece_percent": 74, "daylight_through_a_10_nm_film_percent": 85, "absorption_of_a_small_sphere_in_water_um2_per_um3": {"400 to 700 nm": 11, "700 to 1350 nm": 24}, "mean_interband_ε2_from_800_to_2500_nm": 8.5}, "ground_state": {"method": "r²SCAN", "program": "dft", "energy_above_hull_meV_per_atom": 120, "magnetic_order": "ferromagnetic"}, "notes_on_the_results": {"notes": ["The mean ε₁ first rises through zero at 0.78 eV, but with an ε₂ of 8.6 that is too damped to count as a plasmon. The lowest zero that is sharp, or has little loss, is the plasmon at 1.80 eV.", "Up to 8 eV, the mean ε₂ of the transitions between bands has local peaks of 11 at 1.2 eV, 1.9 at 2.2 eV, 0.62 at 4.2 eV and 8.2 at 6.6 eV. It is already over 1 at 0.3 eV, the lowest energy that is looked at, so no onset is given. But it falls under 1 higher up. Counting only energies below 5 eV, it stays there longest from 2.77 eV, and that stretch ends at 6.26 eV. It stays under 1 from the plasmon up to 1.93 eV, which is a clear window of 0.12 eV.", "Between 0.5 and 5 eV, a small sphere of it in water absorbs with its most prominent peak at 1.62 eV, where its cross-section for each volume is 49 μm² per μm³ and ε is −1.9 + 2.5i. The sphere's plasmon needs ε₁ near −3.5 and a small ε₂.", "The remaining notes are on the crystal's structure and ground state.", "DFT often gives a metal weak moments that the real one lacks, so this one's may not be real.", "The ground state's Fermi level lies about 0.8 eV above a gap of about 5.4 eV, with 2 electrons between them for every 26 atoms."]}, "run_times": {"this_property": ["r²SCAN single point with independent-particle optics (26 atoms, 7×7×7 k-mesh, 141 bands, k·p interpolation between the k-points, spin-polarised): 57 s on 16 vCPUs (Intel Xeon)."]}}